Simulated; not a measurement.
{"formula": "ZnIn2Te4", "space_group": "P-42m", "property": "spin–orbit splittings at the band edges", "method": {"name": "r²SCAN with spin–orbit coupling", "program": "dft", "known_error": "In our tests on 11 semiconductors with no atom heavier than tellurium, r²SCAN's split-off energies were typically 5% under the measured ones (in Carrier and Wei, arXiv:cond-mat/0403409), while its gaps are usually too narrow, and its spin splittings have had only one test against measurement (Sakano et al., arXiv:1205.3005)."}, "notes": ["The bands, and so the gap, were made self-consistent with spin–orbit coupling, with no atom moved.", "Coordinates of k are in the reciprocal axes of the conventional cell.", "The remaining notes are on the crystal's structure and ground state.", "Without spin–orbit coupling, a narrow gap in r²SCAN+rVV10 of a compound of Sb, Te, Hg or Tl can be too wide as well as too narrow.", "With spin–orbit coupling a gap in r²SCAN+rVV10 is usually too narrow, so it needn't be nearer the real one than the gap without."], "values": {"r²SCAN_gap_without_the_coupling_eV": 1.2, "r²SCAN_gap_with_the_coupling_eV": 0.93, "valence_top_at": "Γ", "conduction_bottom_at": "near k = (0.5, 0.48, 0.5)", "valence_split_off_energy_eV": 0.79, "valence_spin_splitting_meV": 0, "valence_spin_splitting_coefficient_α_eV_Å": 0.14, "conduction_spin_splitting_meV": 34, "conduction_spin_splitting_coefficient_α_eV_Å": 0.81}, "measured": ["Measured on Zn(InTe2)2 (I-4): band gap 1.4 eV (roughly, a direct gap, at an unstated temperature, by optical absorption).", "Measured on ZnIn2Te4 (phase not stated): band gap 1.41 eV (85 K, indirect, unpolarized, reflection).", "Measured on ZnIn2Te4 (phase not stated): band gap 1.35 eV (300 K, indirect, unpolarized reflection)."], "structure": {"cell": {"a": 6.19, "c": 6.115}, "sites": [["Zn", "1a", 0, 0, 0], ["In", "2f", 0.5, 0, 0.5], ["Te", "4n", 0.2647, 0.2647, 0.2139]], "relaxed_in": "r²SCAN+rVV10", "starting_structure": "a calculated one from the Alexandria database"}, "ground_state": {"method": "r²SCAN+rVV10", "program": "dft", "energy_above_hull_meV_per_atom": 0, "magnetic_order": "none"}, "notes_on_the_results": {"notes": ["Without the coupling, the valence edge at Γ has three levels within 258 meV. With it, the second pair of levels there lies 160 meV lower than the first, and the third 900 meV lower. That fits one threefold level which the crystal field has split, with a split-off energy of 789 meV, though the levels' orbitals weren't examined.", "Without the coupling, the conduction edge isn't a threefold level that lies clear of the other bands, so it gets no split-off energy.", "Spins at the valence edge: the band's two branches lie within 1 meV of each other. Near Γ they part by 2αk, with a linear coefficient α of 0.14 eV Å across [0 0 1] and next to nothing along it. The two branches carry next to no spin.", "Spins at the conduction edge: the band's two branches lie 34 meV apart. The edge lies 0.021 Å⁻¹ from A, where time reversal makes them meet, and 8.3 meV lower than the band there. Near A they part by 2αk, with a linear coefficient α of 0.81 eV Å across [0 0 1] and next to nothing along it. The two branches carry next to no spin."]}, "run_times": {"this_property": ["r²SCAN single point, 2 runs (7 atoms): 7 s (36 k-points) and 11 s (180 k-points) on 4 vCPUs (AMD EPYC).", "r²SCAN single point with band energies, 2 runs (7 atoms, 36 k-points): 8 s (bands at 6 k-points) and 16 s (bands at 54 k-points) on 4 vCPUs (AMD EPYC).", "r²SCAN+SOC single point with band energies (7 atoms, 36 k-points, with a search for the band edges over many further k-points): 24 s on 16 vCPUs (AMD EPYC).", "Together these used 9.2 vCPU-minutes."]}}